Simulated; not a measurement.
{"formula": "SrLa2Cu2", "space_group": "P4/mbm", "property": "plasma frequency and Fermi velocity", "method": {"name": "r²SCAN", "program": "The DFT code and BoltzTraP2 26.3.1", "known_error": "In our tests on 28 metals, its plasma frequencies missed the measured ones by 13% in the median and were mostly too high, most of all in the magnets Fe and FeSn, at 1.7 and 2.6 times the measured."}, "notes": ["BoltzTraP2 interpolated the bands from 483 irreducible k-points. The sums over the Fermi surface are at 300 K, without spin–orbit coupling. The plasma frequency is Drude's, unscreened. All electrons are taken to have one mean free path λ, which isn't calculated. Correlations that make electrons heavier are left out."], "values": {"plasma_frequency_eV": 2.79, "rms_fermi_velocity_1e5_m_per_s": 2.97, "resistivity_times_mean_free_path_1e-16_ohm_m2": 20.2, "lowest_plasma_frequency_eV": 2.61, "highest_plasma_frequency_eV": 3.11, "resistivity_times_mean_free_path_along_best_axis_1e-16_ohm_m2": 15.1, "resistivity_times_mean_free_path_along_worst_axis_1e-16_ohm_m2": 24.3}, "structure": {"cell": {"a": 8.446, "c": 4.013}, "sites": [["Sr", "2a", 0, 0, 0], ["La", "4h", 0.1529, 0.6529, 0.5], ["Cu", "4g", 0.3845, 0.8845, 0]], "relaxed_in": "r²SCAN", "starting_structure": "a calculated one from the Alexandria database"}, "ground_state": {"method": "r²SCAN", "program": "dft", "energy_above_hull_meV_per_atom": 122, "magnetic_order": "none"}, "notes_on_the_results": {"notes": ["The plasma frequency is 2.61 eV in the ab plane and 3.11 along c, with a root mean square of 2.79. On their own k-mesh, these sums have 0.97 states per eV and atom at the Fermi level.", "The resistivity times λ is 24.3 × 10⁻¹⁶ Ω m² in the ab plane and 15.1 along c, with a harmonic mean of 20.2."]}, "run_times": {"this_property": ["r²SCAN single point with band energies (10 atoms, 160 k-points, bands at 40 k-points): 32 s on 4 vCPUs (Intel Xeon).", "r²SCAN single point with band energies, 6 runs (10 atoms, 160 k-points): from 16 s (bands at 90 k-points) to 39 s (bands at 320 k-points) on 16 vCPUs (Intel Xeon), summing to 2.8 min.", "BoltzTraP2, band interpolation and Boltzmann transport, 4 runs (10 atoms, 10 bands): from 3 s (40 irreducible k-points) to 5 s (483 irreducible k-points) on 4 vCPUs (Intel Xeon), summing to 16 s.", "Together these used 48 vCPU-minutes."]}}